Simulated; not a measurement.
{"formula": "Ca4GaBi", "space_group": "C2/c", "property": "Bader charges", "method": {"name": "r²SCAN, with Bader's analysis of the density", "program": "our DFT code", "known_error": "In our tests on over 100 crystals, our DFT code's and VASP's mean charges of an element differed by 0.01 e in the median, and by about 0.3 e at most, in perchlorates, where our DFT code's match a calculation with all the electrons."}, "notes": ["A Bader charge is not an oxidation state: in a salt it's usually smaller, and in an alloy it also counts how the atoms share the space.", "Our own script averages the atoms' charges, and gives any maximum of the density on a bond between two like atoms of a non-metal or metalloid to those atoms.", "Electrons between the atoms, as in an electride, count as an atom's unless the density has a maximum there.", "The values leave out spin–orbit coupling."], "caution": "The crystal's structure or ground state is in some doubt; see the notes after the results.", "values": {"mean_charges_e": {"Ca": 1.21, "Ga": -2.5, "Bi": -2.32}, "mean_basin_volumes_Å3": {"Ca": 20.5, "Ga": 50.7, "Bi": 66.1}}, "structure": {"cell": {"a": 9.75, "b": 14.113, "c": 6.686, "beta": 120.11}, "sites": [["Ca", "8f", 0.117, 0.1728, 0.0881], ["Ca", "8f", 0.2103, 0.4373, 0.2915], ["Ga", "4e", 0, 0.0008, 0.25], ["Bi", "4e", 0, 0.6349, 0.25]], "relaxed_in": "r²SCAN", "starting_structure": "a calculated one from the Alexandria database"}, "ground_state": {"method": "r²SCAN", "program": "our DFT code", "energy_above_hull_meV_per_atom": 56, "magnetic_order": "ferromagnetic", "kind_of_order_is_decided_in_this_method": false}, "notes_on_the_results": {"notes": ["The remaining notes are on the crystal's structure and ground state.", "The magnetic order is undecided, since a rougher run with opposed spins, which are slight within the atomic spheres, ended near or below parallel spins and wasn't followed up. DFT often gives a metal weak moments that the real one lacks, so this one's may not be real."]}, "run_times": {"this_property": ["Our DFT code, r²SCAN single point with Bader charges (12 atoms, 240 k-points, spin-polarised): 88 s on 16 vCPUs (AMD EPYC)."]}}